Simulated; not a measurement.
{"formula": "Sr6GaN5", "space_group": "P6_3/mcm", "property": "shifts of the vibrations at Γ with pressure", "method": {"name": "harmonic modes at Γ, from force constants by perturbation theory in r²SCAN, in cells with 2% less and more volume, with the shape and atoms relaxed", "program": "The DFT code, with our own scripts for the modes and their slopes", "known_error": "In our tests on 14 insulators without moments, half of 62 measured slopes, all under 10 cm⁻¹ per GPa, were met within 0.4, and nine in ten within 1.1."}, "notes": ["A Grüneisen parameter is −d ln ν/d ln V, and a slope is that times the frequency over the bulk modulus, both at zero pressure and 0 K.", "Under 50 cm⁻¹ neither a Grüneisen parameter nor a slope counts as a value, since a small error in the forces can change them much.", "In our tests, two codes' Grüneisen parameters differed by up to 0.15 for lines above 170 cm⁻¹, and mostly by up to 0.4 for those from 90 to 150, and none under 90 was compared. For a line near 90 cm⁻¹ that pressure softens fast, they were −5.9 and −4.4.", "Polar modes are taken at their transverse frequencies."], "structure": {"cell": {"a": 6.671, "c": 12.989}, "sites": [["Sr", "12k", 0.4077, 0, 0.1241], ["Ga", "2a", 0, 0, 0.25], ["N", "4d", "1/3", "2/3", 0], ["N", "6g", 0.7161, 0, 0.25]], "relaxed_in": "r²SCAN", "starting_structure": "a measured one from the Crystallography Open Database"}, "values": {"highest_mode_slope_cm-1_per_GPa": 9.0, "highest_mode_gruneisen_parameter": 0.93, "least_gruneisen_parameter_of_modes_from_50_cm-1": 0.1, "modes": [{"frequency_cm-1": 45, "symmetry": "E2u", "allowed_in": "neither Raman nor infrared", "gruneisen_parameter": null, "slope_cm-1_per_GPa": null, "kinetic_energy_and_motion": "Sr 94%"}, {"frequency_cm-1": 61, "symmetry": "E2g", "allowed_in": "Raman", "gruneisen_parameter": 0.8, "slope_cm-1_per_GPa": 0.8, "kinetic_energy_and_motion": "Sr 76%, Ga 16%"}, {"frequency_cm-1": 75, "symmetry": "E1g", "allowed_in": "Raman", "gruneisen_parameter": 1.7, "slope_cm-1_per_GPa": 1.9, "kinetic_energy_and_motion": "Sr 97%"}, {"frequency_cm-1": 79, "symmetry": "E2u", "allowed_in": "neither Raman nor infrared", "gruneisen_parameter": 2.9, "slope_cm-1_per_GPa": 3.5, "kinetic_energy_and_motion": "Sr 98%"}, {"frequency_cm-1": 86, "symmetry": "A2u", "allowed_in": "infrared", "gruneisen_parameter": 1.4, "slope_cm-1_per_GPa": 1.8, "kinetic_energy_and_motion": "Sr 92%"}, {"frequency_cm-1": 93, "symmetry": "B2g", "allowed_in": "neither Raman nor infrared", "gruneisen_parameter": 1.4, "slope_cm-1_per_GPa": 2.0, "kinetic_energy_and_motion": "Sr 93%"}, {"frequency_cm-1": 111, "symmetry": "B1u", "allowed_in": "neither Raman nor infrared", "gruneisen_parameter": 1.8, "slope_cm-1_per_GPa": 2.9, "kinetic_energy_and_motion": "Sr 100%"}, {"frequency_cm-1": 113, "symmetry": "E1g", "allowed_in": "Raman", "gruneisen_parameter": 0.8, "slope_cm-1_per_GPa": 1.4, "kinetic_energy_and_motion": "Sr 98%"}, {"frequency_cm-1": 117, "symmetry": "A1g", "allowed_in": "Raman", "gruneisen_parameter": 1.8, "slope_cm-1_per_GPa": 3.2, "kinetic_energy_and_motion": "Sr 100%"}, {"frequency_cm-1": 123, "symmetry": "B2g", "allowed_in": "neither Raman nor infrared", "gruneisen_parameter": 0.7, "slope_cm-1_per_GPa": 1.4, "kinetic_energy_and_motion": "Sr 48%, Ga 44%"}, {"frequency_cm-1": 127, "symmetry": "E2g", "allowed_in": "Raman", "gruneisen_parameter": 1.3, "slope_cm-1_per_GPa": 2.4, "kinetic_energy_and_motion": "Sr 78%, Ga 16%"}, {"frequency_cm-1": 128, "symmetry": "E1u", "allowed_in": "infrared", "gruneisen_parameter": 1.0, "slope_cm-1_per_GPa": 1.9, "kinetic_energy_and_motion": "Sr 65%, Ga 27%"}, {"frequency_cm-1": 139, "symmetry": "B1u", "allowed_in": "neither Raman nor infrared", "gruneisen_parameter": 1.0, "slope_cm-1_per_GPa": 2.0, "kinetic_energy_and_motion": "Sr 93%"}, {"frequency_cm-1": 139, "symmetry": "E1u", "allowed_in": "infrared", "gruneisen_parameter": 1.6, "slope_cm-1_per_GPa": 3.4, "kinetic_energy_and_motion": "Sr 94%"}, {"frequency_cm-1": 150, "symmetry": "E1g", "allowed_in": "Raman", "gruneisen_parameter": 2.2, "slope_cm-1_per_GPa": 5.0, "kinetic_energy_and_motion": "Sr 92%"}, {"frequency_cm-1": 152, "symmetry": "E2u", "allowed_in": "neither Raman nor infrared", "gruneisen_parameter": 1.9, "slope_cm-1_per_GPa": 4.4, "kinetic_energy_and_motion": "Sr 97%"}, {"frequency_cm-1": 154, "symmetry": "A2u", "allowed_in": "infrared", "gruneisen_parameter": 1.7, "slope_cm-1_per_GPa": 4.0, "kinetic_energy_and_motion": "Ga 66%, Sr 24%; shifts GaN₃ groups"}, {"frequency_cm-1": 160, "symmetry": "A2g", "allowed_in": "neither Raman nor infrared", "gruneisen_parameter": 2.0, "slope_cm-1_per_GPa": 4.9, "kinetic_energy_and_motion": "Sr 76%, N 24%"}, {"frequency_cm-1": 162, "symmetry": "E2g", "allowed_in": "Raman", "gruneisen_parameter": 0.9, "slope_cm-1_per_GPa": 2.1, "kinetic_energy_and_motion": "Sr 83%"}, {"frequency_cm-1": 166, "symmetry": "B1g", "allowed_in": "neither Raman nor infrared", "gruneisen_parameter": 0.1, "slope_cm-1_per_GPa": 0.4, "kinetic_energy_and_motion": "Sr 97%"}, {"frequency_cm-1": 175, "symmetry": "B2u", "allowed_in": "neither Raman nor infrared", "gruneisen_parameter": 2.52, "slope_cm-1_per_GPa": 6.7, "kinetic_energy_and_motion": "Sr 66%, N 34%"}, {"frequency_cm-1": 188, "symmetry": "A1u", "allowed_in": "neither Raman nor infrared", "gruneisen_parameter": 0.72, "slope_cm-1_per_GPa": 2.0, "kinetic_energy_and_motion": "Sr 100%"}, {"frequency_cm-1": 192, "symmetry": "E2g", "allowed_in": "Raman", "gruneisen_parameter": 2.34, "slope_cm-1_per_GPa": 6.7, "kinetic_energy_and_motion": "Sr 59%, N 25%, Ga 16%"}, {"frequency_cm-1": 192, "symmetry": "E1u", "allowed_in": "infrared", "gruneisen_parameter": 2.04, "slope_cm-1_per_GPa": 5.9, "kinetic_energy_and_motion": "Sr 54%, N 24%, Ga 22%"}, {"frequency_cm-1": 195, "symmetry": "B2g", "allowed_in": "neither Raman nor infrared", "gruneisen_parameter": 0.76, "slope_cm-1_per_GPa": 2.2, "kinetic_energy_and_motion": "Sr 53%, Ga 47%"}, {"frequency_cm-1": 211, "symmetry": "A1g", "allowed_in": "Raman", "gruneisen_parameter": 0.9, "slope_cm-1_per_GPa": 2.9, "kinetic_energy_and_motion": "Sr 100%"}, {"frequency_cm-1": 218, "symmetry": "E1g", "allowed_in": "Raman", "gruneisen_parameter": 1.49, "slope_cm-1_per_GPa": 4.9, "kinetic_energy_and_motion": "N 87%; turns GaN₃ groups"}, {"frequency_cm-1": 220, "symmetry": "E2u", "allowed_in": "neither Raman nor infrared", "gruneisen_parameter": 1.35, "slope_cm-1_per_GPa": 4.4, "kinetic_energy_and_motion": "N 94%; turns GaN₃ groups"}, {"frequency_cm-1": 234, "symmetry": "A2g", "allowed_in": "neither Raman nor infrared", "gruneisen_parameter": 1.1, "slope_cm-1_per_GPa": 3.9, "kinetic_energy_and_motion": "N 79%, Sr 21%; turns GaN₃ groups"}, {"frequency_cm-1": 241, "symmetry": "B2u", "allowed_in": "neither Raman nor infrared", "gruneisen_parameter": 1.03, "slope_cm-1_per_GPa": 3.7, "kinetic_energy_and_motion": "N 66%, Sr 34%; turns GaN₃ groups"}, {"frequency_cm-1": 270, "symmetry": "A2u", "allowed_in": "infrared", "gruneisen_parameter": 1.09, "slope_cm-1_per_GPa": 4.4, "kinetic_energy_and_motion": "N 80%, Ga 15%; bends GaN₃ groups"}, {"frequency_cm-1": 287, "symmetry": "E1u", "allowed_in": "infrared", "gruneisen_parameter": 1.27, "slope_cm-1_per_GPa": 5.5, "kinetic_energy_and_motion": "N 86%"}, {"frequency_cm-1": 297, "symmetry": "E2g", "allowed_in": "Raman", "gruneisen_parameter": 0.76, "slope_cm-1_per_GPa": 3.4, "kinetic_energy_and_motion": "N 75%, Ga 22%; bends GaN₃ groups"}, {"frequency_cm-1": 300, "symmetry": "B1g", "allowed_in": "neither Raman nor infrared", "gruneisen_parameter": 1.69, "slope_cm-1_per_GPa": 7.6, "kinetic_energy_and_motion": "N 97%"}, {"frequency_cm-1": 300, "symmetry": "A2g", "allowed_in": "neither Raman nor infrared", "gruneisen_parameter": 1.71, "slope_cm-1_per_GPa": 7.7, "kinetic_energy_and_motion": "N 97%"}, {"frequency_cm-1": 305, "symmetry": "E2u", "allowed_in": "neither Raman nor infrared", "gruneisen_parameter": 1.36, "slope_cm-1_per_GPa": 6.2, "kinetic_energy_and_motion": "N 95%"}, {"frequency_cm-1": 331, "symmetry": "E1u", "allowed_in": "infrared", "gruneisen_parameter": 1.02, "slope_cm-1_per_GPa": 5.0, "kinetic_energy_and_motion": "N 81%, Ga 15%; bends GaN₃ groups"}, {"frequency_cm-1": 376, "symmetry": "B2g", "allowed_in": "neither Raman nor infrared", "gruneisen_parameter": 1.02, "slope_cm-1_per_GPa": 5.8, "kinetic_energy_and_motion": "N 91%; bends GaN₃ groups"}, {"frequency_cm-1": 378, "symmetry": "E1g", "allowed_in": "Raman", "gruneisen_parameter": 1.03, "slope_cm-1_per_GPa": 5.9, "kinetic_energy_and_motion": "N 100%"}, {"frequency_cm-1": 386, "symmetry": "E2g", "allowed_in": "Raman", "gruneisen_parameter": 1.14, "slope_cm-1_per_GPa": 6.6, "kinetic_energy_and_motion": "N 94%"}, {"frequency_cm-1": 434, "symmetry": "A2u", "allowed_in": "infrared", "gruneisen_parameter": 1.12, "slope_cm-1_per_GPa": 7.3, "kinetic_energy_and_motion": "N 99%"}, {"frequency_cm-1": 482, "symmetry": "B1u", "allowed_in": "neither Raman nor infrared", "gruneisen_parameter": 1.11, "slope_cm-1_per_GPa": 8.0, "kinetic_energy_and_motion": "N 94%"}, {"frequency_cm-1": 591, "symmetry": "E1u", "allowed_in": "infrared", "gruneisen_parameter": 1.09, "slope_cm-1_per_GPa": 9.7, "kinetic_energy_and_motion": "N 86%; stretches Ga–N antisymmetrically"}, {"frequency_cm-1": 593, "symmetry": "E2g", "allowed_in": "Raman", "gruneisen_parameter": 1.08, "slope_cm-1_per_GPa": 9.7, "kinetic_energy_and_motion": "N 86%; stretches Ga–N antisymmetrically"}, {"frequency_cm-1": 645, "symmetry": "B1u", "allowed_in": "neither Raman nor infrared", "gruneisen_parameter": 0.93, "slope_cm-1_per_GPa": 9.0, "kinetic_energy_and_motion": "N 100%; stretches Ga–N symmetrically"}, {"frequency_cm-1": 645, "symmetry": "A1g", "allowed_in": "Raman", "gruneisen_parameter": 0.93, "slope_cm-1_per_GPa": 9.0, "kinetic_energy_and_motion": "N 100%; stretches Ga–N symmetrically"}], "bulk_modulus_GPa": 67, "percent_change_of_axes_for_1_percent_of_volume": {"a": 0.32, "c": 0.35}}, "ground_state": {"method": "r²SCAN", "program": "dft", "energy_above_hull_meV_per_atom": 0, "magnetic_order": "none"}, "notes_on_the_results": {"notes": ["A separate calculation of its harmonic spectrum, by frozen waves, found no imaginary mode at its own wavevectors.", "The remaining notes are on the crystal's structure and ground state.", "At its size, the gap in r²SCAN is typically 20 to 40% too narrow, by our tests, and can be under half the real one."]}, "run_times": {"this_property": ["r²SCAN relaxation in a fixed cell, 5 runs (24 atoms, 108 k-points): from 8 s (1 step) to 16 s (4 steps) on 16 vCPUs (AMD EPYC), summing to 64 s.", "r²SCAN DFPT Γ-point phonons with their ground state, 4 runs (24 atoms): from 95 s (108 k-points) to 4.8 min (405 k-points) on 16 vCPUs (AMD EPYC), summing to 15 min.", "Together these used 4.4 vCPU-hours."]}}